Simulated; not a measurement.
{"material": "amorphous Ge₄₇Se₃₁Te₂₂", "nominal_atomic_percent": {"Ge": 47.0, "Se": 31.0, "Te": 22.0}, "how_its_cells_were_made": "A learned potential (a NEP) cooled 6 melts of about 100 atoms (starting temperature 1200 K) at 0.7 K/ps, under 0.3 GPa, and another, PET-MAD, annealed them. VASP, in r²SCAN+rVV10 without spin, then relaxed each glass's atoms and volume at 0 K. The melts were cooled under a load, which was chosen to bring six trial glasses near their measured densities. So fast a quench leaves more disorder than a real glass has, and the composition may really crystallise or unmix.", "cell": "Number 2 of 6. One cell's values scatter about the glass's.", "atoms_in_the_cell": {"Ge": 47, "Se": 31, "Te": 22}, "structure": {"method": "A learned potential's quench, last relaxed in r²SCAN+rVV10 by our DFT code.", "cubic_cell_side_angstrom": 14.121, "positions_angstrom": {"Ge": [[4.36, 12.0, 0.45], [4.63, 10.09, 8.55], [6.29, 0.62, 12.96], [6.49, 6.66, 4.48], [3.39, 1.08, 5.69], [9.67, 1.01, 3.02], [1.19, 3.48, 5.48], [11.64, 0.33, 5.68], [1.65, 11.6, 5.87], [9.17, 11.8, 7.03], [3.46, 4.59, 12.91], [8.94, 8.11, 7.4], [12.52, 9.6, 7.58], [3.73, 12.87, 6.3], [12.12, 2.69, 1.17], [9.7, 13.45, 13.28], [5.31, 7.77, 11.09], [12.63, 0.38, 10.55], [11.26, 4.55, 7.02], [0.85, 9.24, 1.82], [1.09, 4.5, 2.5], [6.15, 5.22, 9.34], [3.66, 4.25, 3.96], [6.7, 11.03, 7.07], [0.76, 12.08, 1.56], [1.6, 11.73, 9.85], [10.35, 4.78, 3.7], [11.45, 8.17, 0.1], [8.77, 1.13, 10.06], [8.11, 5.84, 8.01], [7.96, 6.3, 0.47], [11.2, 11.55, 13.13], [12.99, 5.53, 8.6], [2.67, 0.99, 1.77], [12.63, 10.42, 5.14], [2.16, 4.63, 9.6], [8.64, 13.46, 1.46], [10.85, 9.46, 2.23], [6.14, 10.46, 1.4], [0.77, 12.46, 12.18], [10.22, 6.99, 10.58], [5.67, 2.97, 10.31], [4.19, 7.18, 1.6], [0.73, 8.6, 7.47], [4.53, 8.11, 13.44], [13.83, 5.56, 12.39], [5.44, 3.96, 6.78]], "Se": [[6.85, 8.84, 13.88], [12.59, 11.93, 11.2], [0.0, 12.23, 4.21], [12.08, 11.64, 1.18], [8.07, 11.32, 2.48], [4.9, 9.09, 2.96], [7.81, 4.83, 5.84], [6.53, 0.4, 1.19], [9.8, 4.66, 9.28], [10.11, 9.52, 12.66], [4.38, 6.83, 9.1], [0.94, 6.18, 7.43], [5.9, 10.0, 10.66], [10.44, 11.47, 4.89], [5.63, 12.1, 5.16], [4.22, 5.91, 5.69], [3.42, 2.72, 11.1], [12.02, 0.81, 3.01], [2.25, 9.31, 5.7], [2.04, 6.22, 11.58], [2.01, 6.92, 2.58], [2.82, 2.61, 7.39], [0.78, 0.63, 11.42], [0.47, 0.3, 0.99], [12.68, 7.3, 10.19], [7.37, 8.96, 5.81], [12.93, 8.67, 3.4], [6.91, 2.83, 12.38], [3.24, 12.64, 2.5], [1.53, 1.23, 4.22], [7.09, 6.23, 11.38]], "Te": [[3.81, 13.99, 12.86], [2.89, 10.13, 13.43], [5.5, 2.2, 4.62], [12.62, 5.31, 2.14], [0.03, 12.27, 7.8], [1.93, 9.15, 9.79], [5.54, 4.98, 2.04], [13.13, 2.4, 6.81], [3.94, 12.78, 8.95], [9.05, 1.17, 5.49], [13.79, 3.62, 10.28], [13.97, 8.45, 13.55], [11.12, 7.46, 6.16], [10.49, 5.91, 13.17], [7.73, 13.05, 11.53], [9.06, 7.04, 2.81], [9.37, 3.21, 1.57], [9.48, 10.03, 9.01], [6.54, 1.36, 8.48], [1.17, 3.59, 14.03], [10.39, 13.71, 8.44], [11.03, 1.41, 12.62]]}}, "density": {"method": "The volume that VASP's r²SCAN+rVV10 gave after the learned potential's quench.", "known_error": "It was about 4% under the measured density in 32 chalcogenide glasses and films.", "g_per_cm3": 5.11}, "thermal_conductivity": {"method": "Calculated by the harmonic theory of Allen and Feldman, in r²SCAN+rVV10 without spin, by our plane-wave PAW DFT code. That relaxed the cell's atoms again at its volume, to 0.003 eV/Å, and found its force constants by perturbation theory, at 300 eV and Γ. They were interpolated to 4×4×4 wavevectors. The long-ranged forces of the Born charges are left out in this cell, where the filled and empty levels at that k-point, which may be a defect's, lie within 0.5 eV, and the levels there are smeared by 0.05 eV. A mode's diffusivity sums its couplings to the others by the heat flux, and we gave that sum's delta function a Gaussian's standard deviation of 0.37 meV, which is four spacings of the lower half of the modes. The modes have Bose–Einstein statistics, and the structure is frozen at every temperature. Anharmonicity, the long free paths of sound waves, any electrons' heat and a film's interfaces are left out.", "known_error": "It usually reads low, and it failed its check on changes. For about 35 chalcogenide glasses and films at room temperature, it gave a median of about 0.75 of the measured value, and 0.6 to 1.15 for eight in ten. Most bulk selenides read about 0.7, as did Ge₂Sb₂Te₅, the best-measured film, while one laboratory's films and two Te-rich glasses mostly read high. It followed the changes among bulk Ge–Ga–Se glasses, but among like tellurides it did worse than assuming none. Other temperatures are unchecked, and many such glasses soften or crystallise below 600 K.", "at_300_k_w_per_m_k": 0.186, "along_x_y_and_z_at_300_k_w_per_m_k": [0.208, 0.185, 0.166], "by_temperature_w_per_m_k": {"100 K": 0.169, "150 K": 0.179, "200 K": 0.183, "250 K": 0.185, "300 K": 0.186, "400 K": 0.187, "500 K": 0.188, "600 K": 0.188}}, "run_times": ["r²SCAN+rVV10 relaxation, perturbation theory and Allen–Feldman sums in our DFT code (100 atoms): 859 s on 16 vCPUs (AMD EPYC)."]}